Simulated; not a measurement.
{"formula": "KPO2NH", "space_group": "R-3", "property": "infrared spectrum", "method": {"name": "r²SCAN, from the harmonic vibrations at Γ and the Born charges", "program": "dft", "known_error": "In our tests of r²SCAN on 200 measured infrared and Raman lines of 41 crystals, half of the frequencies were within 1.6% and nine in ten within 7%, soft ones worst, but no intensity was compared with a measurement."}, "notes": ["By symmetry, the optical modes are 18Ag + 18Eg, seen in Raman spectra alone; and 17Au + 17Eu, seen in infrared spectra alone.", "Only a few kinds of bond are examined in naming a mode's motion, so it may also stretch others.", "The lines are at their harmonic, transverse frequencies. Stability away from Γ wasn't calculated. Intensities are areas, averaged over directions and for a mole of the formula as it's written. A relative one has the largest as 100, and is null where symmetry forbids the line. Brackets give the direction of the field that is absorbed. Only the main shares of the kinetic energy are given.", "Harmonic stretches of bonds to H lie several per cent above the real ones.", "The remaining notes are on the crystal's structure and ground state.", "The gap in r²SCAN is typically 20 to 30% too narrow, by our tests."], "caution": "Some of these results are doubtful; see the notes after them.", "values": {"infrared_active_lines": 34, "strongest_line_cm-1": 3298, "its_intensity_km_per_mol": 708, "total_intensity_km_per_mol": 3201, "highest_polar_longitudinal_frequency_cm-1": 3326, "lines": [{"frequency_cm-1": 73, "symmetry": "Eg", "relative_intensity": null, "raman_active": true, "kinetic_energy": "O 54%, P 25%"}, {"frequency_cm-1": 88, "symmetry": "Eg", "relative_intensity": null, "raman_active": true, "kinetic_energy": "K 86%"}, {"frequency_cm-1": 96, "symmetry": "Au (∥ c)", "relative_intensity": 2, "raman_active": false, "kinetic_energy": "K 89%"}, {"frequency_cm-1": 96, "symmetry": "Ag", "relative_intensity": null, "raman_active": true, "kinetic_energy": "K 74%, O 19%"}, {"frequency_cm-1": 98, "symmetry": "Eu (⊥ c)", "relative_intensity": 3, "raman_active": false, "kinetic_energy": "O 50%, K 39%"}, {"frequency_cm-1": 102, "symmetry": "Ag", "relative_intensity": null, "raman_active": true, "kinetic_energy": "O 48%, P 24%, K 18%", "motion": "turns P₃O₆N₃H₃ groups"}, {"frequency_cm-1": 112, "symmetry": "Ag", "relative_intensity": null, "raman_active": true, "kinetic_energy": "K 64%, P 16%"}, {"frequency_cm-1": 115, "symmetry": "Eg", "relative_intensity": null, "raman_active": true, "kinetic_energy": "K 35%, O 30%, P 23%"}, {"frequency_cm-1": 123, "symmetry": "Eu (⊥ c)", "relative_intensity": 4, "raman_active": false, "kinetic_energy": "K 78%"}, {"frequency_cm-1": 124, "symmetry": "Ag", "relative_intensity": null, "raman_active": true, "kinetic_energy": "K 99%"}, {"frequency_cm-1": 125, "symmetry": "Au (∥ c)", "relative_intensity": 0, "raman_active": false, "kinetic_energy": "O 54%, P 26%", "motion": "turns P₃O₆N₃H₃ groups"}, {"frequency_cm-1": 133, "symmetry": "Eu (⊥ c)", "relative_intensity": 0, "raman_active": false, "kinetic_energy": "K 70%, O 26%"}, {"frequency_cm-1": 137, "symmetry": "Eg", "relative_intensity": null, "raman_active": true, "kinetic_energy": "K 85%"}, {"frequency_cm-1": 139, "symmetry": "Au (∥ c)", "relative_intensity": 0, "raman_active": false, "kinetic_energy": "K 86%"}, {"frequency_cm-1": 149, "symmetry": "Ag", "relative_intensity": null, "raman_active": true, "kinetic_energy": "O 59%, K 21%, P 18%"}, {"frequency_cm-1": 155, "symmetry": "Au (∥ c)", "relative_intensity": 7, "raman_active": false, "kinetic_energy": "K 69%, O 25%"}, {"frequency_cm-1": 156, "symmetry": "Eu (⊥ c)", "relative_intensity": 11, "raman_active": false, "kinetic_energy": "K 65%, O 17%"}, {"frequency_cm-1": 163, "symmetry": "Eg", "relative_intensity": null, "raman_active": true, "kinetic_energy": "K 67%, O 19%"}, {"frequency_cm-1": 170, "symmetry": "Eg", "relative_intensity": null, "raman_active": true, "kinetic_energy": "O 63%, N 16%", "motion": "bends P₃O₆N₃H₃ groups"}, {"frequency_cm-1": 173, "symmetry": "Eu (⊥ c)", "relative_intensity": 2, "raman_active": false, "kinetic_energy": "O 55%, N 20%", "motion": "bends P₃O₆N₃H₃ groups"}, {"frequency_cm-1": 181, "symmetry": "Ag", "relative_intensity": null, "raman_active": true, "kinetic_energy": "O 46%, K 22%, N 20%", "motion": "bends P₃O₆N₃H₃ groups"}, {"frequency_cm-1": 182, "symmetry": "Au (∥ c)", "relative_intensity": 0, "raman_active": false, "kinetic_energy": "O 64%, N 15%", "motion": "bends P₃O₆N₃H₃ groups"}, {"frequency_cm-1": 282, "symmetry": "Eg", "relative_intensity": null, "raman_active": true, "kinetic_energy": "O 70%, P 17%", "motion": "bends P₃O₆N₃H₃ groups"}, {"frequency_cm-1": 287, "symmetry": "Eu (⊥ c)", "relative_intensity": 0, "raman_active": false, "kinetic_energy": "O 67%, P 21%", "motion": "bends P₃O₆N₃H₃ groups"}, {"frequency_cm-1": 290, "symmetry": "Ag", "relative_intensity": null, "raman_active": true, "kinetic_energy": "O 98%", "motion": "bends P₃O₆N₃H₃ groups"}, {"frequency_cm-1": 291, "symmetry": "Au (∥ c)", "relative_intensity": 0, "raman_active": false, "kinetic_energy": "O 99%", "motion": "bends P₃O₆N₃H₃ groups"}, {"frequency_cm-1": 322, "symmetry": "Eg", "relative_intensity": null, "raman_active": true, "kinetic_energy": "N 46%, O 45%", "motion": "bends P₃O₆N₃H₃ groups"}, {"frequency_cm-1": 327, "symmetry": "Eu (⊥ c)", "relative_intensity": 0, "raman_active": false, "kinetic_energy": "N 46%, O 45%", "motion": "bends P₃O₆N₃H₃ groups"}, {"frequency_cm-1": 347, "symmetry": "Ag", "relative_intensity": null, "raman_active": true, "kinetic_energy": "O 82%, P 15%", "motion": "bends P₃O₆N₃H₃ groups"}, {"frequency_cm-1": 350, "symmetry": "Eu (⊥ c)", "relative_intensity": 2, "raman_active": false, "kinetic_energy": "O 66%, P 25%", "motion": "bends P₃O₆N₃H₃ groups"}, {"frequency_cm-1": 350, "symmetry": "Au (∥ c)", "relative_intensity": 3, "raman_active": false, "kinetic_energy": "O 85%", "motion": "bends P₃O₆N₃H₃ groups"}, {"frequency_cm-1": 357, "symmetry": "Eg", "relative_intensity": null, "raman_active": true, "kinetic_energy": "O 70%, P 22%", "motion": "bends P₃O₆N₃H₃ groups"}, {"frequency_cm-1": 478, "symmetry": "Au (∥ c)", "relative_intensity": 0, "raman_active": false, "kinetic_energy": "P 55%, O 40%", "motion": "bends P₃O₆N₃H₃ groups"}, {"frequency_cm-1": 481, "symmetry": "Ag", "relative_intensity": null, "raman_active": true, "kinetic_energy": "P 55%, O 40%", "motion": "bends P₃O₆N₃H₃ groups"}, {"frequency_cm-1": 497, "symmetry": "Eu (⊥ c)", "relative_intensity": 19, "raman_active": false, "kinetic_energy": "O 57%, P 30%", "motion": "bends P₃O₆N₃H₃ groups"}, {"frequency_cm-1": 507, "symmetry": "Eg", "relative_intensity": null, "raman_active": true, "kinetic_energy": "O 57%, P 30%", "motion": "bends P₃O₆N₃H₃ groups"}, {"frequency_cm-1": 523, "symmetry": "Ag", "relative_intensity": null, "raman_active": true, "kinetic_energy": "N 59%, O 22%, P 16%", "motion": "bends P₃O₆N₃H₃ groups"}, {"frequency_cm-1": 529, "symmetry": "Au (∥ c)", "relative_intensity": 0, "raman_active": false, "kinetic_energy": "N 62%, O 20%, P 15%", "motion": "bends P₃O₆N₃H₃ groups"}, {"frequency_cm-1": 535, "symmetry": "Eu (⊥ c)", "relative_intensity": 18, "raman_active": false, "kinetic_energy": "N 45%, O 31%, P 20%", "motion": "bends P₃O₆N₃H₃ groups"}, {"frequency_cm-1": 542, "symmetry": "Eg", "relative_intensity": null, "raman_active": true, "kinetic_energy": "N 42%, O 33%, P 21%", "motion": "bends P₃O₆N₃H₃ groups"}, {"frequency_cm-1": 596, "symmetry": "Au (∥ c)", "relative_intensity": 4, "raman_active": false, "kinetic_energy": "P 42%, O 34%, N 23%", "motion": "bends P₃O₆N₃H₃ groups"}, {"frequency_cm-1": 600, "symmetry": "Ag", "relative_intensity": null, "raman_active": true, "kinetic_energy": "P 39%, O 34%, N 25%", "motion": "bends P₃O₆N₃H₃ groups"}, {"frequency_cm-1": 692, "symmetry": "Au (∥ c)", "relative_intensity": 0, "raman_active": false, "kinetic_energy": "N 50%, H 34%"}, {"frequency_cm-1": 699, "symmetry": "Ag", "relative_intensity": null, "raman_active": true, "kinetic_energy": "N 66%, H 17%", "motion": "stretches P–N symmetrically"}, {"frequency_cm-1": 748, "symmetry": "Eg", "relative_intensity": null, "raman_active": true, "kinetic_energy": "H 79%", "motion": "bends P₃O₆N₃H₃ groups"}, {"frequency_cm-1": 756, "symmetry": "Eu (⊥ c)", "relative_intensity": 32, "raman_active": false, "kinetic_energy": "H 45%, N 29%, P 22%"}, {"frequency_cm-1": 799, "symmetry": "Eg", "relative_intensity": null, "raman_active": true, "kinetic_energy": "N 38%, P 33%, H 19%", "motion": "stretches P–N"}, {"frequency_cm-1": 805, "symmetry": "Au (∥ c)", "relative_intensity": 0, "raman_active": false, "kinetic_energy": "H 62%, N 29%", "motion": "bends P₃O₆N₃H₃ groups"}, {"frequency_cm-1": 834, "symmetry": "Eu (⊥ c)", "relative_intensity": 1, "raman_active": false, "kinetic_energy": "H 51%, N 20%, P 19%", "motion": "bends P₃O₆N₃H₃ groups"}, {"frequency_cm-1": 840, "symmetry": "Ag", "relative_intensity": null, "raman_active": true, "kinetic_energy": "N 70%", "motion": "stretches P–N antisymmetrically"}, {"frequency_cm-1": 851, "symmetry": "Au (∥ c)", "relative_intensity": 0, "raman_active": false, "kinetic_energy": "N 72%", "motion": "stretches P–N antisymmetrically"}, {"frequency_cm-1": 899, "symmetry": "Ag", "relative_intensity": null, "raman_active": true, "kinetic_energy": "H 74%", "motion": "bends P₃O₆N₃H₃ groups"}, {"frequency_cm-1": 922, "symmetry": "Eu (⊥ c)", "relative_intensity": 68, "raman_active": false, "kinetic_energy": "N 66%, P 20%", "motion": "stretches P–N"}, {"frequency_cm-1": 926, "symmetry": "Eg", "relative_intensity": null, "raman_active": true, "kinetic_energy": "N 68%, P 20%", "motion": "stretches P–N"}, {"frequency_cm-1": 1051, "symmetry": "Eu (⊥ c)", "relative_intensity": 43, "raman_active": false, "kinetic_energy": "O 73%, P 24%", "motion": "stretches P–O symmetrically"}, {"frequency_cm-1": 1056, "symmetry": "Eg", "relative_intensity": null, "raman_active": true, "kinetic_energy": "O 74%, P 25%", "motion": "stretches P–O symmetrically"}, {"frequency_cm-1": 1106, "symmetry": "Ag", "relative_intensity": null, "raman_active": true, "kinetic_energy": "O 65%, P 30%", "motion": "stretches P–O symmetrically"}, {"frequency_cm-1": 1111, "symmetry": "Au (∥ c)", "relative_intensity": 4, "raman_active": false, "kinetic_energy": "O 69%, P 30%", "motion": "stretches P–O symmetrically"}, {"frequency_cm-1": 1205, "symmetry": "Eg", "relative_intensity": null, "raman_active": true, "kinetic_energy": "O 54%, P 38%", "motion": "stretches P–O antisymmetrically"}, {"frequency_cm-1": 1210, "symmetry": "Eu (⊥ c)", "relative_intensity": 0, "raman_active": false, "kinetic_energy": "O 52%, P 35%", "motion": "stretches P–O antisymmetrically"}, {"frequency_cm-1": 1218, "symmetry": "Au (∥ c)", "relative_intensity": 88, "raman_active": false, "kinetic_energy": "O 51%, P 47%", "motion": "stretches P–O antisymmetrically"}, {"frequency_cm-1": 1238, "symmetry": "Ag", "relative_intensity": null, "raman_active": true, "kinetic_energy": "O 52%, P 46%", "motion": "stretches P–O antisymmetrically"}, {"frequency_cm-1": 1297, "symmetry": "Ag", "relative_intensity": null, "raman_active": true, "kinetic_energy": "H 88%", "motion": "bends P₃O₆N₃H₃ groups"}, {"frequency_cm-1": 1345, "symmetry": "Au (∥ c)", "relative_intensity": 0, "raman_active": false, "kinetic_energy": "H 90%", "motion": "bends P₃O₆N₃H₃ groups"}, {"frequency_cm-1": 1359, "symmetry": "Eu (⊥ c)", "relative_intensity": 18, "raman_active": false, "kinetic_energy": "H 74%", "motion": "bends P₃O₆N₃H₃ groups"}, {"frequency_cm-1": 1373, "symmetry": "Eg", "relative_intensity": null, "raman_active": true, "kinetic_energy": "H 80%", "motion": "bends P₃O₆N₃H₃ groups"}, {"frequency_cm-1": 3264, "symmetry": "Eu (⊥ c)", "relative_intensity": 19, "raman_active": false, "kinetic_energy": "H 93%", "motion": "stretches N–H"}, {"frequency_cm-1": 3267, "symmetry": "Ag", "relative_intensity": null, "raman_active": true, "kinetic_energy": "H 93%", "motion": "stretches N–H"}, {"frequency_cm-1": 3272, "symmetry": "Eg", "relative_intensity": null, "raman_active": true, "kinetic_energy": "H 93%", "motion": "stretches N–H"}, {"frequency_cm-1": 3298, "symmetry": "Au (∥ c)", "relative_intensity": 100, "raman_active": false, "kinetic_energy": "H 93%", "motion": "stretches N–H"}]}, "structure": {"cell": {"a": 12.641, "c": 10.174}, "sites": [["K", "18f", 0.0376, 0.2636, 0.0902], ["P", "18f", 0.0229, 0.1472, 0.6976], ["O", "18f", 0.029, 0.1749, 0.8411], ["O", "18f", 0.0392, 0.2437, 0.6], ["N", "18f", 0.0211, 0.1332, 0.3379], ["H", "18f", 0.0284, 0.1696, 0.43]], "relaxed_in": "r²SCAN", "starting_structure": "a calculated one from the Materials Project"}, "ground_state": {"method": "r²SCAN", "program": "dft", "energy_above_hull_meV_per_atom": 0, "magnetic_order": "none"}, "notes_on_the_results": {"notes": ["The second strongest line, at 1218 cm⁻¹, is 88% as strong as the strongest, so a small error could make them change places.", "The Born charges, as means over directions and each element's atoms, are 1.24 for K, 2.89 for P, −1.47 for O, −1.61 for N and 0.43 for H. A line's dipole needn't follow from the mean Born charges, since their principal values run from −2.17 to −0.99 for O, from −2.14 to −1.20 for N and from 0.11 to 0.87 for H."]}, "run_times": {"this_property": ["r²SCAN DFPT Γ-point phonons, permittivity and Born charges with their ground state (36 atoms, 3×3×3 k-mesh, further k-points of its own for the field's response): 1.9 min on 16 vCPUs (Intel Xeon)."]}}